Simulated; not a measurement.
{"property": "capture of carriers at a defect's level", "host": "wurtzite AlN", "formula": "AlN", "space_group": "P6_3mc", "defect": "P on a site of N", "symbol": "P_N", "level": "(+1/0)", "series": ["Capture at the levels of P_N in wurtzite AlN", "Capture at the (+1/0) level of P_N in wurtzite AlN, alone and with a neighbouring defect", "Capture at the (+1/0) level of defects on a site of N in wurtzite AlN", "Capture at the (+1/0) level of P on an anion's site, in several hosts"], "method": "Every value is calculated by DFT, and not measured, in our plane-wave PAW DFT code. Each is under its method's name: the screened hybrid HSE06; DD-r²SCAN, which is r²SCAN with a share of 1/ε∞ = 0.236 of unscreened exact exchange; the middle-range hybrid HISS; or plain r²SCAN, whose gap is too narrow. The cell has 160 sites, on r²SCAN's lattice, with one mean-value k-point and smooth cutoffs centred on 480 eV (HSE06 and HISS) and 510 eV (DD-r²SCAN and r²SCAN). Each charge's start came from a search of many sites, shapes and spins in r²SCAN and HSE06. HSE06 relaxed those starts. To find two states that a downhill path joins, one charge's structure is then given the other charge and relaxed. Each method relaxed both states at those spins, and followed each along the line through the minima, with closed shells kept unpolarised. Lower electronic states were searched for at both minima's structures, and not at the other points. The points take a looser SCF tolerance than the default, which moved a test's energy by under 0.2 meV. Where the carrier leaves its orbital on the defect, the difference of the two curves is extended as a straight line. Levels have Kumagai and Oba's correction (Phys. Rev. B 89, 195205), and count from that method's own band edges. The ions beyond the cell are added, as a second vibration that a point charge displaces, to the relaxation energies, Huang–Rhys factors, light, barriers and cross-sections. Cross-sections follow Alkauskas, Yan and Van de Walle (Phys. Rev. B 90, 075202), on each method's anharmonic curves. All take HSE06's electron–phonon coupling with the bands within 26 meV of the edge, uncorrected for the cell's charge, and a point charge's Sommerfeld factor at HSE06's harmonic mean mass. That analysis is by our own code. There is no spin–orbit coupling, dispersion term, vibrational entropy or narrowing of the gap by vibrations.", "lab_check": {"result": "This kind missed most of the marks that were set before it was compared with measurements. Only its levels passed. The figures are HSE06's, mostly for Si, Ge and GaN, and no gate oxide or silicon nitride was checked.", "levels": "Passed in HSE06 and DD-r²SCAN, and missed in the other two. 55 of 57 were found, and missed by 0.13 eV on average (10% of the gap), and by up to 0.67. DD-r²SCAN's missed by 0.13, HISS's by 0.18 and r²SCAN's by 0.28. Differences within a host missed by 0.14 eV, which is 90% of their mean size, though those over 0.2 eV had the right sign in 93% of pairs. The only three in oxides (Ga₂O₃ and ZnO) were all about 0.4 eV too shallow (34 to 71% of their depth). HSE06's gaps of GaN and AlN are 8% too narrow, and the other hybrids' 5 to 16% too wide. Oxides' gaps may be further off.", "relaxation_energies": "Missed. 20 were too large by 0.17 eV on average (53% of the measured mean), as an offset and not a factor, and the other hybrids' were larger still. In GaN about 0.07 eV of that comes from how the measured ones are defined. Changes within a host were good to 28%, and those over 0.1 eV had the right sign in 96% of pairs. Ten phonon energies were 37% too low, largely as they leave out the ions beyond the cell.", "light": "Missed. All 16 energies were too low, by 0.45 eV on average (17%; DD-r²SCAN's missed by 12% and HISS's by 11%) and by up to 1.3 in ZnO, though changes over 0.2 eV within a host all had the right sign. Ten widths in GaN were within 11% on average, but their order was unreliable.", "cross_sections": "Missed badly. 30 of 44 got a value. The 16 that release under three times their relaxation energy were off by a median factor of 10, and by up to 10⁵. The other 14 were off by a median factor of about 6,000, and by up to 10¹⁰ or more, nearly all too low, as were all 7 at attractive centres.", "barriers": "Missed. The cross-sections' own had a value for only 11, which missed by 0.02 eV on average, or as much as their size. Of the 16 classical barriers on the curves, 8 were under 0.1 eV, and the rest were 0.12 to 2.3 eV. So a high barrier or a small cross-section here doesn't show that the real capture is slow."}, "known_error": "A random sample, of 69 levels of 25 defects, was repeated in HSE06 in a cell about twice as large, at one k-point. In gaps over 2 eV the levels moved by 0.3% of the gap on average, the relaxation energies by 1.5% of their mean and the barriers by 5% of theirs. In narrower gaps those were 1.3%, 7% and 27%, the last mostly in a few cases. Cross-sections typically moved under twofold, but at worst by over 10⁵ (in Ge). By the later, fuller set of those repeats, about one in nine distances between the minima, and one in seven Huang–Rhys factors, moved by 10% or more. Searching 26 crossings in all coordinates changed their barriers by about 20% of their mean, and lowered 5 by over 0.1 eV. In a small cell, VASP's HSE06 repeated 172 sums of the two relaxation energies to 0.3% of their mean in the wider gaps, and to 0.5% in the narrower. In one more it ended in another electronic state, and was 55% higher. A barrier that rests on an extended curve is rough. Searching 47 defects again, with three times the random moves, found a state that was over 0.1 eV lower at 5 of their 154 stable charges (3%), all in oxides.", "definitions": "Q is the mass-weighted distance along the straight line from the higher charge's minimum (x = 0) to the lower's (x = 1). A charge's relaxation energy is its energy at the other's structure above its own minimum. Its phonon energy is from the cell's curvature along Q about that minimum, and its Huang–Rhys factor counts the phonons in its relaxation. A barrier on the curves is the least classical energy at which the two states meet, with the carrier at its band's edge. Tunnelling or a crossing off the line can make a real activation energy far lower, and a repulsive centre's field adds to it. Marcus's is (released − λ)²/4λ, for the mean relaxation energy λ, where the two are within twofold. A capture is inverted if it releases more than the final charge's relaxation energy. Light's energies are vertical ones, between the level and that band's edge. They're given where they lie in the gap and both charges keep the carrier on the defect, and don't show that it glows. A width is at half height, for a Gaussian. It takes one vibration along the line for all those in the cell, and so is narrower than they would give wherever soft and stiff ones both take part. A cross-section is for direct capture by many phonons alone, into one final structure, and is the coefficient over √(3kT/m), with the density-of-states mass. It leaves out capture through excited or hydrogen-like states, other vibrations, Auger capture and light, so a real one can be far larger. The carrier is taken to be in its band, though many oxides trap holes by themselves. A host's atom between the sites, with an empty site beside it, has sometimes just swung aside by about 1 Å, with its bonds whole. A small v is a vacancy.", "band_gap_eV": {"HSE06": 5.59, "DD-r²SCAN": 6.65, "HISS": 6.62, "r²SCAN": 4.91}, "level_above_valence_band_eV": {"HSE06": 0.93, "DD-r²SCAN": 1.4, "HISS": 1.3, "r²SCAN": 0.48}, "distance_between_the_minima_u½Å": {"HSE06": 1.46, "DD-r²SCAN": 1.55, "HISS": 1.58, "r²SCAN": 1.32}, "longest_move_of_an_atom_Å": {"HSE06": 0.21, "DD-r²SCAN": 0.23, "HISS": 0.24, "r²SCAN": 0.18}, "part_of_each_relaxation_energy_from_ions_beyond_the_cell_eV": 0.2, "states": [{"charge": 1, "net_spin_μB": 1, "structure_in_HSE06": "One P lies on a 4-fold site of N, with 4 Al at 2.22 to 2.42 Å.", "relaxation_is_a_rough_one_from_an_extended_curve_in": "r²SCAN", "relaxation_energy_eV": {"HSE06": 0.68, "DD-r²SCAN": 0.75, "HISS": 0.8, "r²SCAN": 0.59}, "phonon_energy_meV": {"HSE06": 42, "DD-r²SCAN": 42, "HISS": 43, "r²SCAN": 42}, "Huang_Rhys_factor": {"HSE06": 13.0, "DD-r²SCAN": 15.0, "HISS": 16.0, "r²SCAN": 11.0}}, {"charge": 0, "net_spin_μB": 0, "structure_in_HSE06": "One P lies on a 4-fold site of N, with 4 Al at 2.18 to 2.22 Å.", "relaxation_energy_eV": {"HSE06": 0.83, "DD-r²SCAN": 0.92, "HISS": 0.97, "r²SCAN": 0.74}, "phonon_energy_meV": {"HSE06": 53, "DD-r²SCAN": 54, "HISS": 56, "r²SCAN": 54}, "Huang_Rhys_factor": {"HSE06": 14.0, "DD-r²SCAN": 15.0, "HISS": 16.0, "r²SCAN": 12.0}}], "electron_capture": {"reaction": "P_N(+1) + e⁻ → P_N(0)", "centre": "attractive", "energy_released_eV": {"HSE06": 4.66, "DD-r²SCAN": 5.25, "HISS": 5.31, "r²SCAN": 4.43}, "barrier_on_the_curves_eV": {"HSE06": "over 2.5", "DD-r²SCAN": "over 2.5", "HISS": "over 2.5", "r²SCAN": "over 2.5"}, "Marcus's_barrier_eV": {"HSE06": "over 2.5", "DD-r²SCAN": "over 2.5", "HISS": "over 2.5", "r²SCAN": "over 2.5"}, "emitted_light_eV": {"HSE06": 3.83, "DD-r²SCAN": 4.33, "HISS": 4.34, "r²SCAN": 3.69}, "its_width_at_0_K_eV": {"HSE06": 0.55, "DD-r²SCAN": 0.57, "HISS": 0.59, "r²SCAN": 0.54}, "absorbed_light_that_frees_the_carrier_eV": {"HSE06": 5.34, "DD-r²SCAN": 5.99, "HISS": 6.11}, "doubts_on_the_cross_section": "In HSE06 the capture releases over three times its relaxation energy, where one vibration gives far too little, and other routes usually take over. An attractive centre often captures much faster through its hydrogen-like states.", "direct_multiphonon_cross_section_at_300_K_cm²": {"HSE06": "under 1e-24", "DD-r²SCAN": "under 1e-24", "HISS": "under 1e-24", "r²SCAN": "under 1e-24"}, "in_HSE06": {"coupling_eV_per_u½Å": 0.018, "coupling_taken_at": "P_N(0)", "Sommerfeld_factor_at_300_K": 11.0}}, "hole_capture": {"reaction": "P_N(0) + h⁺ → P_N(+1)", "centre": "neutral", "energy_released_eV": {"HSE06": 0.93, "DD-r²SCAN": 1.4, "HISS": 1.3, "r²SCAN": 0.48}, "barrier_rests_on_an_extended_curve_in": "HSE06, DD-r²SCAN, HISS and r²SCAN", "barrier_on_the_curves_eV": {"HSE06": 0.03, "r²SCAN": 0.01}, "Marcus's_barrier_eV": {"HSE06": 0.01, "DD-r²SCAN": 0.1, "HISS": 0.05, "r²SCAN": 0.01}, "emitted_light_eV": {"HSE06": 0.25, "DD-r²SCAN": 0.65, "HISS": 0.5}, "its_width_at_0_K_eV": {"DD-r²SCAN": 0.49}, "absorbed_light_that_frees_the_carrier_eV": {"HSE06": 1.77, "DD-r²SCAN": 2.32, "HISS": 2.28, "r²SCAN": 1.22}, "doubts_on_the_cross_section": "With the coupling at P_N(0) instead, HSE06 gives 1.9e-15 cm². A value over 2.7e-14 cm² passes what s-wave scattering allows at 300 K, so it only shows that the capture is very fast.", "direct_multiphonon_cross_section_at_300_K_cm²": {"HSE06": 2.3e-14, "DD-r²SCAN": 1.8e-15, "HISS": 6.9e-15, "r²SCAN": 2.9e-14}, "its_range_among_the_hybrids_in_decades": 1.1, "in_HSE06": {"coupling_eV_per_u½Å": 0.077, "coupling_taken_at": "P_N(+1)", "Sommerfeld_factor_at_300_K": 1.0, "coefficient_at_300_K_cm³_per_s": 2.2e-07, "cross_section_cm²": {"150 K": 3.1e-14, "450 K": 2e-14}, "its_activation_energy_near_300_K_eV": -0.01}}, "agreement_between_methods": {"the_level_lies": {"in the gap's lower half": "HSE06, DD-r²SCAN, HISS and r²SCAN"}, "the_lower_barrier_on_the_curves_is": {"the hole's": "HSE06, DD-r²SCAN, HISS and r²SCAN"}, "the_electron's_capture_is": {"inverted": "HSE06, DD-r²SCAN, HISS and r²SCAN"}, "the_hole's_capture_is": {"inverted": "HSE06, DD-r²SCAN and HISS", "not inverted": "r²SCAN"}, "range_of_λ_among_the_hybrids_as_percent_of_its_mean": 16}, "atoms_in_HSE06": {"orbital_that_takes_the_carrier": "By Löwdin's projections at x = 0.5 and one k-point, which can make like atoms differ, it has 48% on P1 (mostly p), 7% on N1 (mostly p), 6% on N3 (mostly p), 6% on N2 (mostly p) and 6% on Al4 (mostly p), and 5% on the half of the atoms that is furthest from the defect.", "bonds_and_near_distances_that_change_most_Å_from_+1_to_0": ["Al4–P1 2.418 → 2.218", "N6–Al7 1.972 → 1.915", "Al3–P1 2.220 → 2.185", "Al5–N1 1.908 → 1.873", "Al2–P1 2.217 → 2.183", "Al6–N2 1.905 → 1.872"], "columns": "atom | place at x = 0, in Å from the defect's middle | move to x = 1, in Å | moments at x = 0 and 1, in μB | Bader charges likewise", "nearest_atoms": ["P1 | 0.00 0.00 0.00 | 0.00 0.00 0.01 | 0.45 0.00 | -1.77 -2.32", "Al1 | -1.81 1.06 0.71 | 0.04 -0.02 0.03 | 0.02 0.00 | 2.44 2.44", "Al2 | 1.82 1.05 0.71 | -0.04 -0.02 0.03 | 0.02 0.00 | 2.44 2.44", "Al3 | 0.00 -2.10 0.70 | 0.00 0.04 0.03 | 0.02 0.00 | 2.44 2.44", "Al4 | 0.01 0.00 -2.42 | 0.00 0.00 0.21 | 0.08 0.00 | 2.45 2.45", "N1 | -1.59 0.93 -2.51 | 0.00 0.00 -0.04 | 0.06 0.00 | -2.44 -2.48", "N2 | 0.00 -1.85 -2.51 | 0.00 0.00 -0.03 | 0.06 0.00 | -2.45 -2.48", "N3 | 1.60 0.93 -2.51 | 0.00 0.00 -0.03 | 0.06 0.00 | -2.45 -2.48", "N4 | 0.00 -1.83 2.56 | 0.00 -0.03 0.04 | 0.04 0.00 | -2.46 -2.49", "N5 | 1.58 0.92 2.56 | 0.02 0.01 0.04 | 0.04 0.00 | -2.46 -2.49", "Al5 | -1.61 0.94 -4.42 | 0.03 -0.02 0.00 | 0.01 0.00 | 2.48 2.48", "Al6 | 0.00 -1.87 -4.42 | 0.00 0.04 0.00 | 0.01 0.00 | 2.48 2.48", "N6 | 0.00 0.00 -4.84 | 0.00 0.00 -0.09 | 0.00 0.00 | -2.50 -2.49", "Al7 | 0.00 0.00 -6.81 | 0.00 0.00 -0.03 | 0.00 0.00 | 2.48 2.48"]}, "curves_in_HSE06": {"columns": "x | Q in u½Å | the cell's energy in eV above its own minimum, of P_N(+1) | of P_N(0). Brackets mark a point that the curve leaves out, as one charge's electrons are changing their state there or before it, and a dash one that wasn't obtained.", "points": ["-2.26 | -3.30 | 2.691 | 5.826", "-1.75 | -2.55 | 1.452 | 4.077", "-1.17 | -1.71 | 0.611 | 2.610", "-0.55 | -0.81 | 0.134 | 1.419", "0.00 | 0.00 | 0.000 | 0.632", "0.25 | 0.37 | 0.028 | 0.368", "0.50 | 0.73 | 0.116 | 0.170", "0.75 | 1.10 | 0.266 | 0.044", "1.00 | 1.46 | 0.482 | 0.000", "1.45 | 2.12 | (0.948) | 0.158", "1.87 | 2.73 | – | 0.623", "2.27 | 3.32 | – | 1.424", "2.67 | 3.90 | – | 2.626"]}, "host_crystal": {"primitive_cell_Å": ["3.1071 0.0000 0.0000", "-1.5536 2.6908 0.0000", "0.0000 0.0000 4.9789"], "supercell_matrix": [[-4, 0, 0], [1, -2, 2], [2, 5, 0]], "nearest_image_Å": 12.4, "means_over_directions_in_r²SCAN": {"optical_permittivity": 4.24, "static_permittivity": 8.23, "mean_longitudinal_optical_phonon_meV": 113}, "masses_of_one_band_and_valley_in_HSE06": {"electron": {"density_of_states": 0.3, "harmonic_mean": 0.3}, "hole": {"density_of_states": 1.6, "harmonic_mean": 0.64}}}, "run_times": ["HSE06 relaxation and search for lower electronic states in our DFT code, 3 runs (160 atoms): 15 to 17 s each on one H100.", "HSE06 in our DFT code: both charges' relaxations, the points of both curves, and the searches for lower electronic states (160 atoms): 117 s on one H100.", "HSE06 relaxation of the perfect supercell, and band edges in the primitive cell, in our DFT code (160 atoms): 16 s on one H200.", "HSE06 electron–phonon couplings with the band edges in our DFT code (160 atoms): 95 s on one H100.", "DD-r²SCAN in our DFT code: both charges' relaxations, the points of both curves, and the searches for lower electronic states (160 atoms): 142 s on one H100.", "DD-r²SCAN relaxation of the perfect supercell, and band edges in the primitive cell, in our DFT code (160 atoms): 17 s on one H200.", "HISS in our DFT code: both charges' relaxations, the points of both curves, and the searches for lower electronic states (160 atoms): 153 s on one H100.", "HISS relaxation of the perfect supercell, and band edges in the primitive cell, in our DFT code (160 atoms): 34 s on one H200.", "r²SCAN in our DFT code: both charges' relaxations, the points of both curves, and the searches for lower electronic states (160 atoms): 463 s on 32 vCPUs (AMD EPYC 9755).", "r²SCAN relaxation of the perfect supercell, and band edges in the primitive cell, in our DFT code (160 atoms): 12 s on one H200."]}